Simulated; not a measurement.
{"formula": "Ca2Sn3O8", "space_group": "P6_3mc", "property": "dielectric response", "method": {"name": "r²SCAN perturbation theory, at 0 K", "program": "dft", "known_error": "In our tests against measurements, in r²SCAN, electronic permittivities of main-group and closed-shell compounds were typically 4% too high (65 crystals), and static ones under 20 were 4% off (85, mostly measured at room temperature)."}, "notes": ["The indices and the reflectance, at normal incidence, hold well below the gap and above the vibrations, and the polarisability is by Clausius and Mossotti's relation. A single permittivity is a mean over directions, and the single index and the reflectance follow from the mean electronic permittivity. The principal indices are listed lowest first, and the birefringence is their spread.", "Tensors have x along a and y in the plane of a and b, and a Born tensor is that of the atom at its site's listed position, with a row for each direction of the field. An element's sites are numbered in the structure's order.", "The listed frequencies are harmonic, at Γ and transverse, with each degenerate set given once. Stability away from Γ wasn't calculated.", "The static permittivity is for a cell that keeps its shape, so it leaves out any part from a piezoelectric strain.", "The values leave out spin–orbit coupling.", "The remaining notes are on the crystal's structure and ground state.", "The gap in r²SCAN is typically 20 to 30% too narrow, by our tests."], "caution": "The crystal's structure or ground state is in some doubt; see the notes after the results.", "values": {"static_permittivity": 8.93, "electronic_permittivity": 3.45, "ionic_permittivity": 5.48, "refractive_index": 1.86, "principal_refractive_indices": [1.737, 1.916, 1.916], "birefringence": 0.179, "reflectance_below_the_gap": 0.09, "electronic_polarisability_Å3_per_formula_unit": 19.8, "static_permittivity_tensor": [[9.45, 0, 0], [0, 9.45, 0], [0, 0, 7.89]], "electronic_permittivity_tensor": [[3.67, 0, 0], [0, 3.67, 0], [0, 0, 3.02]], "born_charges_e": [{"site": "Ca1", "mean": 2.42, "tensor": [[2.39, 0, 0], [0, 2.39, 0], [0, 0, 2.47]]}, {"site": "Ca2", "mean": 2.47, "tensor": [[2.17, 0, 0], [0, 2.17, 0], [0, 0, 3.05]]}, {"site": "Sn", "mean": 3.7, "tensor": [[4.54, -0.41, -0.33], [-0.41, 4.07, 0.19], [-0.3, 0.17, 2.48]]}, {"site": "O1", "mean": -1.91, "tensor": [[-2.23, 0, 0], [0, -2.23, 0], [0, 0, -1.27]]}, {"site": "O2", "mean": -2.17, "tensor": [[-2.26, 0, 0], [0, -2.26, 0], [0, 0, -2.0]]}, {"site": "O3", "mean": -1.93, "tensor": [[-2.04, -0.18, -0.42], [-0.18, -2.25, 0.24], [-0.39, 0.23, -1.52]]}, {"site": "O4", "mean": -2.03, "tensor": [[-2.13, -0.1, 0.16], [-0.1, -2.25, -0.09], [0.15, -0.09, -1.72]]}], "infrared_active_frequencies_cm-1": [126, 162, 164, 197, 253, 255, 279, 299, 330, 357, 374, 404, 430, 469, 487, 494, 521, 550, 594, 613, 632], "permittivity_that_each_adds": [0.1, 0.6, 0.01, 0.14, 0.52, 0.47, 0.0, 0.02, 0.01, 0.01, 1.38, 1.28, 0.18, 0.14, 0.13, 0.08, 0.09, 0.25, 0.0, 0.07, 0.0], "other_optical_frequencies_cm-1": [59, 97, 117, 118, 125, 153, 181, 191, 237, 269, 286, 295, 344, 350, 354, 361, 373, 408, 435, 483, 491, 494, 514, 527, 531, 549, 593, 642, 652], "highest_polar_longitudinal_frequency_cm-1": 662}, "structure": {"cell": {"a": 6.391, "c": 10.432}, "sites": [["Ca", "2b", "1/3", "2/3", 0], ["Ca", "2b", "1/3", "2/3", 0.3845], ["Sn", "6c", 0.1643, 0.8357, 0.6693], ["O", "2a", 0, 0, 0.065], ["O", "2b", "1/3", "2/3", 0.7772], ["O", "6c", 0.161, 0.839, 0.2626], ["O", "6c", 0.4765, 0.5235, 0.5597]], "relaxed_in": "r²SCAN", "starting_structure": "a calculated one from the Alexandria database"}, "ground_state": {"method": "r²SCAN", "program": "dft", "energy_above_hull_meV_per_atom": 81, "magnetic_order": "none"}, "notes_on_the_results": {"notes": ["Of the 5.48 that the ions add to the mean permittivity, 1.38 comes from the vibration at 374 cm⁻¹ (kinetic energy 82% O and 11% Ca), 1.28 from that at 404 cm⁻¹ (85% O and 14% Sn) and 0.60 from that at 162 cm⁻¹ (73% Ca and 21% O). The lowest vibration that adds 0.1 or more is at 126 cm⁻¹ (86% Sn and 11% O), and adds 0.10. The polar vibrations' mean frequency, weighted by what each adds and taken over inverse squares, is 279 cm⁻¹.", "The lowest optical vibration's kinetic energy is 74% Sn and 21% O, and the highest one's 90% O.", "The remaining notes are on the crystal's structure and ground state.", "Another structure of this formula, one from the Materials Project in space group C2/m, lies 65 meV per atom below the crystal."]}, "run_times": {"this_property": ["r²SCAN DFPT Γ-point phonons, permittivity and Born charges with their ground state (26 atoms, 75 k-points, further k-points of its own for the field's response): 87 s on 16 vCPUs (AMD EPYC)."]}}